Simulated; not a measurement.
{"material": "amorphous SiO₂/largely crystalline HfO₂ with an oxide layer of 75% Tm and 25% C", "family": "dipole layers between amorphous silica and largely crystalline hafnia", "design": {"dopant": "Tm", "codopant": "C", "share": 25}, "added_cations_1e14_per_cm2": {"C": 1.81, "Tm": 5.44}, "method": "Learned potentials made this structure. NEP89 quenched the two films, and PET-MAD relaxed them, and then, with every mass set to 25 u, melted the middle of the stack at 5000 K, held it at 3200 K for 4.5 ps, cooled it to 1400 K in 9 ps and then to 100 K, and relaxed it. r²SCAN in our DFT code at 500 eV (PAW, Γ point, dipole correction) then relaxed it for up to 12 steps, towards 0.12 eV/Å. Atoms tagged 0 stayed where the potentials put them, and those tagged 2 moved as one body. The undoped stacks' and crystalline oxides' values were calculated beforehand in our DFT code, with the same PAW files. A threshold shift is the vacuum step of a blank, which is the same stack with a layer of HfO₂, less this stack's. The learned potential is poor for open 4f shells, so it melted Lu in place of Tm, and only the DFT relaxation tells the two apart. There Tm is trivalent, with its 4f electrons held in the core, so their levels are left out of the gap. In trials with C alone, no chain of bonds joined the silica to the hafnia in 12 of 16 cells. The shift of such a cell is that of two separate faces with the oxide between them, and not of a bonded gate stack. About half of the carbon was free CO₂.", "check_against_measurements": "This method missed its check: for six elements, differences between mean shifts were 0.32 V off, where 0.25 was allowed and predicting no change gives 0.44. That supports a large change's direction, and not its size. The other quantities are unchecked. No measured shift was compared for C. No measured shift was compared for Tm.", "limits": "There is no silicon channel, gate metal or fixed charge, and the layer was put at the interface by hand. The potentials have no explicit long-range electrostatics. PET-MAD's energies favour large dipoles more than r²SCAN's do, so it probably exaggerates differences between layers. The slab's free faces can set its gap. The melt's height is fixed by an assumed volume for each oxide, which the added thickness mostly repeats.", "note": "This is one small glass. Its step scatters from glass to glass by 0.6 to 1.2 V, depending on the layer, so only the mean of many is a prediction. A state's shares are as our DFT code divides it among the atoms, and another division would give other shares.", "caution": "Some of these results are doubtful; see the notes after them.", "zero_of_the_shifts": "The blank only adds HfO₂ to HfO₂, which should shift nothing, yet its vacuum step lies 0.26 ± 0.05 V from that of the stack with no layer, for an unknown cause. So the zero of these shifts is unsure by about that much, and those from the blank were mostly more negative than the measured ones.", "threshold_shift_of_all_cells_V": {"mean": -0.318, "standard_error": 0.092, "cells": 124, "mean_from_the_stack_with_no_layer": -0.047}, "r2SCAN": {"vacuum_step_hafnia_less_silica_eV": -1.133, "slab_gap_eV": 3.566, "highest_filled_state_shares": {"O": 0.93, "Si": 0.0, "Hf": 0.0, "Tm": 0.07, "C": 0.0}, "lowest_empty_state_shares": {"O": 0.41, "Si": 0.0, "Hf": 0.59, "Tm": 0.0, "C": 0.0}, "threshold_shift_V": -0.416, "largest_force_left_eV_per_angstrom": 0.453, "dopants": {"C": {"effective_coordination_number": 2.5, "oxygen_bond_angstrom": 1.223, "share_of_its_oxygens_on_Si": 0.0, "share_of_its_oxygens_on_Hf": 0.2}, "Tm": {"effective_coordination_number": 5.29, "oxygen_bond_angstrom": 2.219, "share_of_its_oxygens_on_Si": 0.25, "share_of_its_oxygens_on_Hf": 0.54}}, "Si_O_Si_bridges": 43, "oxygens_on_one_Si": 10, "O_O_bonds": 0}, "structure_from_the_learned_potentials": {"cell_angstrom": [10.5, 10.5, 30.0], "elements": "O O Si O O O O O O O Si O O O Si Si O O Si Si O O Si Si O O Si O Si Si O Si Si Si Si Si O Si Si O Si O Si O O O O O Si O O O O O O Si O O O O O O O Si O O Si O O O O O Hf O O Hf O O O O O Hf Hf Hf O Hf O O O O Hf O O O Hf O O Hf Hf O O O O O O O Hf O O O Hf Hf Hf O O O O O O O O Hf O O O Hf Hf Hf O Hf O Hf O O Hf O O O O Hf Hf Hf O O O Tm O Tm O O O O O O C Tm O Tm O O C O Tm O Tm", "tags": "010111010010110100001001011111000111000000000101000011110111110111111000211212212211112222212211112211211212211121122121221121121222211211221221111111111111111111111", "positions_angstrom": [[8.918, 8.432, 8.648], [4.614, 8.975, 12.814], [9.775, 1.052, 7.415], [7.75, 9.968, 10.419], [9.816, 8.31, 11.083], [5.565, 0.527, 11.382], [4.837, 8.443, 8.246], [1.662, 3.847, 15.779], [6.283, 1.078, 8.862], [0.777, 1.049, 6.827], [7.937, 6.274, 12.11], [5.702, 6.305, 5.818], [1.043, 9.986, 10.54], [4.912, 6.712, 10.254], [7.134, 6.383, 6.69], [0.521, 9.059, 11.797], [3.78, 4.45, 5.563], [2.109, 9.531, 5.702], [1.842, 8.138, 6.544], [5.511, 2.351, 8.217], [10.107, 3.004, 14.42], [2.535, 3.349, 7.517], [4.111, 5.93, 6.214], [7.709, 3.842, 10.566], [6.579, 3.515, 7.994], [10.362, 9.953, 13.024], [0.7, 0.989, 10.086], [1.559, 8.098, 12.529], [1.13, 3.498, 14.301], [8.499, 8.518, 10.198], [4.159, 5.885, 7.838], [8.142, 3.76, 7.716], [2.794, 3.078, 9.086], [4.171, 2.03, 18.758], [2.731, 4.24, 11.792], [2.199, 1.616, 12.406], [8.94, 2.442, 7.115], [2.239, 0.499, 6.401], [9.228, 8.556, 7.058], [8.087, 7.658, 6.288], [5.133, 6.892, 8.681], [8.111, 5.044, 6.691], [3.501, 2.99, 6.252], [4.367, 2.756, 9.285], [4.866, 2.257, 6.742], [0.76, 1.724, 11.591], [2.849, 6.98, 5.895], [6.167, 4.434, 10.599], [3.508, 9.333, 8.576], [3.264, 0.193, 7.682], [6.653, 6.576, 8.232], [2.259, 8.384, 8.113], [8.429, 4.756, 11.692], [1.618, 4.407, 13.008], [3.956, 5.223, 12.081], [4.307, 10.026, 11.628], [0.204, 7.961, 6.6], [2.33, 4.231, 10.187], [7.584, 2.214, 10.81], [6.332, 6.172, 12.559], [7.689, 7.231, 10.768], [3.277, 2.711, 11.972], [8.663, 4.085, 9.227], [6.833, 0.812, 10.387], [3.71, 9.638, 10.163], [2.984, 0.214, 12.417], [5.357, 5.627, 11.377], [1.933, 1.741, 9.394], [3.317, 0.682, 19.021], [9.102, 10.183, 6.806], [2.8, 1.732, 5.47], [9.939, 0.973, 9.035], [10.287, 8.107, 24.104], [9.006, 2.68, 20.338], [7.433, 9.525, 18.298], [6.787, 2.859, 24.106], [6.809, 1.167, 19.394], [1.54, 4.152, 24.478], [3.287, 1.384, 22.716], [10.197, 8.041, 16.522], [10.285, 9.358, 22.52], [3.287, 2.858, 24.104], [3.272, 9.668, 20.332], [9.906, 8.613, 20.555], [1.488, 10.124, 15.25], [6.783, 6.124, 20.057], [8.537, 1.713, 24.53], [3.287, 6.634, 22.718], [6.788, 6.634, 22.718], [8.535, 9.402, 24.478], [8.537, 5.521, 23.005], [10.261, 9.753, 18.951], [10.288, 6.636, 22.714], [1.536, 1.711, 24.528], [10.413, 1.151, 19.881], [6.44, 6.742, 18.237], [1.54, 5.352, 20.813], [10.222, 4.395, 20.32], [3.287, 8.108, 24.105], [5.036, 1.712, 24.53], [3.254, 5.965, 18.814], [5.298, 9.451, 16.635], [10.286, 1.385, 22.717], [9.441, 10.482, 15.838], [8.241, 1.185, 13.687], [5.038, 6.962, 24.53], [1.461, 6.902, 18.92], [6.786, 9.357, 22.522], [10.286, 4.109, 22.524], [4.721, 2.804, 20.153], [6.911, 2.787, 20.458], [1.302, 3.239, 17.674], [6.788, 8.107, 24.105], [1.582, 8.15, 20.455], [6.442, 0.417, 14.759], [5.033, 4.152, 24.478], [8.533, 4.154, 24.48], [1.386, 0.238, 20.911], [6.787, 1.384, 22.718], [5.01, 5.536, 20.889], [8.539, 6.961, 24.53], [5.037, 0.271, 23.005], [1.028, 2.856, 19.913], [8.73, 10.454, 20.884], [3.287, 4.108, 22.52], [0.626, 9.722, 17.005], [6.709, 9.718, 20.166], [1.536, 0.272, 23.003], [4.825, 8.595, 19.579], [5.037, 5.522, 23.006], [5.036, 9.402, 24.478], [8.535, 0.273, 23.005], [6.786, 4.107, 22.522], [4.999, 0.096, 21.008], [3.402, 4.52, 20.22], [1.535, 9.402, 24.476], [0.474, 1.414, 17.8], [0.39, 4.847, 18.376], [3.287, 9.356, 22.521], [10.287, 2.858, 24.106], [10.233, 0.948, 14.344], [1.536, 5.522, 23.006], [1.536, 6.961, 24.53], [1.75, 1.94, 13.94], [3.977, 7.641, 15.324], [5.825, 8.594, 14.738], [7.683, 2.664, 16.365], [4.446, 7.763, 17.539], [5.087, 1.934, 17.481], [2.187, 8.445, 17.817], [7.869, 7.96, 20.384], [7.601, 9.547, 13.496], [6.935, 4.277, 19.293], [3.13, 3.319, 18.434], [7.436, 0.24, 13.961], [8.284, 7.755, 17.68], [8.559, 5.412, 20.942], [2.763, 8.797, 14.072], [6.543, 4.213, 15.078], [8.86, 6.804, 13.265], [7.105, 3.446, 15.718], [7.541, 7.84, 15.705], [9.207, 8.336, 14.571], [9.961, 7.058, 19.238], [6.568, 0.554, 17.072]]}, "structure_after_r2SCAN": {"cell_angstrom": [10.5, 10.5, 30.0], "elements": "O O Si O O O O O O O Si O O O Si Si O O Si Si O O Si Si O O Si O Si Si O Si Si Si Si Si O Si Si O Si O Si O O O O O Si O O O O O O Si O O O O O O O Si O O Si O O O O O Hf O O Hf O O O O O Hf Hf Hf O Hf O O O O Hf O O O Hf O O Hf Hf O O O O O O O Hf O O O Hf Hf Hf O O O O O O O O Hf O O O Hf Hf Hf O Hf O Hf O O Hf O O O O Hf Hf Hf O O O Tm O Tm O O O O O O C Tm O Tm O O C O Tm O Tm", "tags": "010111010010110100001001011111000111000000000101000011110111110111111000211212212211112222212211112211211212211121122121221121121222211211221221111111111111111111111", "positions_angstrom": [[8.918, 8.432, 8.648], [4.551, 8.952, 12.682], [9.775, 1.052, 7.415], [7.816, 9.984, 10.41], [9.918, 8.185, 10.967], [5.585, 0.532, 11.355], [4.837, 8.443, 8.246], [1.09, 4.279, 15.406], [6.283, 1.078, 8.862], [0.777, 1.049, 6.827], [7.942, 6.278, 12.089], [5.702, 6.305, 5.818], [1.072, 9.967, 10.472], [4.915, 6.74, 10.253], [7.134, 6.383, 6.69], [0.554, 9.018, 11.715], [3.78, 4.45, 5.563], [2.109, 9.531, 5.702], [1.842, 8.138, 6.544], [5.511, 2.351, 8.217], [9.841, 3.04, 13.926], [2.535, 3.349, 7.517], [4.111, 5.93, 6.214], [7.695, 3.849, 10.555], [6.579, 3.515, 7.994], [10.227, 9.905, 12.824], [0.7, 0.971, 10.074], [1.622, 8.224, 12.57], [0.818, 3.675, 13.954], [8.541, 8.512, 10.201], [4.159, 5.885, 7.838], [8.142, 3.76, 7.716], [2.794, 3.078, 9.086], [3.394, 2.452, 18.258], [2.676, 4.343, 11.66], [2.184, 1.717, 12.394], [8.94, 2.442, 7.115], [2.239, 0.499, 6.401], [9.228, 8.556, 7.058], [8.087, 7.658, 6.288], [5.133, 6.892, 8.681], [8.111, 5.044, 6.691], [3.501, 2.99, 6.252], [4.367, 2.756, 9.285], [4.866, 2.257, 6.742], [0.718, 1.673, 11.596], [2.849, 6.98, 5.895], [6.155, 4.456, 10.605], [3.508, 9.333, 8.576], [3.264, 0.193, 7.682], [6.653, 6.576, 8.232], [2.259, 8.384, 8.113], [8.408, 4.759, 11.682], [1.413, 4.528, 12.681], [3.93, 5.258, 12.049], [4.288, 10.086, 11.586], [0.204, 7.961, 6.6], [2.336, 4.322, 10.058], [7.585, 2.227, 10.78], [6.322, 6.224, 12.558], [7.688, 7.26, 10.775], [3.211, 2.814, 11.878], [8.663, 4.085, 9.227], [6.864, 0.81, 10.373], [3.682, 9.696, 10.14], [3.03, 0.346, 12.431], [5.343, 5.652, 11.375], [1.93, 1.762, 9.426], [2.518, 1.099, 18.484], [9.102, 10.183, 6.806], [2.8, 1.732, 5.47], [9.939, 0.973, 9.035], [9.47, 8.591, 23.542], [8.184, 3.212, 19.718], [6.481, 9.938, 17.718], [5.97, 3.344, 23.544], [5.986, 1.641, 18.858], [0.723, 4.637, 23.916], [2.47, 1.868, 22.155], [10.218, 8.195, 16.547], [9.468, 9.843, 21.958], [2.47, 3.342, 23.542], [2.526, 9.975, 19.71], [9.277, 9.026, 20.109], [1.24, 10.397, 15.04], [5.99, 6.642, 19.561], [7.72, 2.198, 23.969], [2.47, 7.119, 22.157], [5.971, 7.118, 22.156], [7.718, 9.887, 23.916], [7.72, 6.006, 22.444], [9.386, 10.048, 18.393], [9.471, 7.121, 22.153], [0.719, 2.196, 23.967], [9.542, 1.607, 19.358], [5.898, 7.233, 17.711], [0.776, 5.778, 20.26], [9.41, 4.975, 19.718], [2.47, 8.592, 23.544], [4.22, 2.196, 23.968], [2.489, 6.402, 18.23], [4.401, 9.702, 15.799], [9.469, 1.87, 22.156], [9.24, 10.476, 15.47], [8.065, 1.058, 13.331], [4.221, 7.446, 23.968], [0.689, 7.341, 18.251], [5.969, 9.842, 21.96], [9.469, 4.593, 21.962], [3.933, 3.235, 19.644], [6.124, 3.288, 19.9], [0.539, 3.644, 17.222], [5.971, 8.591, 23.543], [0.811, 8.544, 19.928], [6.3, 0.24, 14.408], [4.216, 4.637, 23.917], [7.716, 4.638, 23.918], [0.508, 0.632, 20.318], [5.97, 1.869, 22.157], [4.191, 6.028, 20.345], [7.722, 7.446, 23.969], [4.22, 0.756, 22.444], [0.143, 3.328, 19.36], [7.943, 10.977, 20.34], [2.47, 4.592, 21.958], [0.338, 10.222, 16.796], [5.943, 10.218, 19.655], [0.719, 0.757, 22.441], [4.231, 8.887, 19.226], [4.22, 6.007, 22.444], [4.219, 9.886, 23.917], [7.718, 0.757, 22.443], [5.97, 4.591, 21.96], [4.181, 0.536, 20.44], [2.622, 4.974, 19.696], [0.718, 9.887, 23.914], [-0.2, 1.756, 17.333], [-0.362, 5.302, 17.763], [2.47, 9.841, 21.959], [9.47, 3.342, 23.544], [10.063, 1.001, 13.985], [0.719, 6.007, 22.444], [0.719, 7.446, 23.969], [1.648, 2.171, 13.86], [3.805, 7.424, 15.064], [5.725, 8.333, 14.429], [7.144, 2.821, 16.1], [3.909, 7.988, 17.16], [4.235, 2.334, 16.918], [1.882, 9.081, 17.713], [7.197, 8.463, 19.823], [7.55, 9.371, 13.252], [6.031, 4.79, 18.751], [2.346, 3.743, 17.967], [7.318, 0.073, 13.645], [7.82, 8.328, 17.478], [7.685, 5.84, 20.413], [2.8, 9.051, 14.148], [6.3, 4.709, 15.028], [8.905, 6.767, 13.223], [6.717, 3.78, 15.566], [7.502, 7.924, 15.476], [9.268, 8.352, 14.468], [9.274, 7.267, 19.003], [5.612, 0.847, 16.449]]}, "notes_on_the_results": {"known_limit": "Where our DFT code holds a lanthanide's 4f shell in the core, it uses pslibrary's PAW files with an added f projector. That projector was set by agreement with VASP, so a repeat in VASP isn't wholly independent. "}, "run_times": ["melt and quench of 2 cells with the learned potential PET-MAD, 64 runs (165 atoms): 2,733 to 6,020 s each on 4 vCPUs (AMD EPYC).", "r²SCAN relaxation in our DFT code, 126 runs (165 atoms): 150 to 1,183 s each on 16 vCPUs (AMD EPYC, Intel Xeon).", "HSE06 single point in our DFT code, 4 runs (165 atoms): 540 to 1,807 s each on 16 vCPUs (AMD EPYC, Intel Xeon)."]}